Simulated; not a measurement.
{"formula": "Sr5Rh14B10", "space_group": "Fmmm", "property": "electric field gradients and quadrupole couplings", "method": {"name": "r²SCAN", "program": "dft", "known_error": "In our tests on 74 crystals, 83 quadrupole couplings of various elements lay typically 10% from the measured ones, and within 25% four times in five, though small ones can be far off."}, "notes": ["The gradients are for atoms at rest. Vzz is the tensor's principal value of largest size. A coupling is the size of eQVzz/h, for the isotope's tabulated quadrupole moment Q (Stone, IAEA, INDC(NDS)-0833, 2021). A site's number counts its element's sites in the structure's order."], "caution": "Some of these results are doubtful; see the notes after them.", "structure": {"cell": {"a": 5.607, "b": 9.872, "c": 28.833}, "sites": [["Sr", "4a", 0, 0, 0], ["Sr", "8i", 0, 0, 0.1044], ["Sr", "8i", 0, 0, 0.2111], ["Rh", "8f", 0.25, 0.25, 0.25], ["Rh", "8i", 0, 0, 0.3474], ["Rh", "8i", 0, 0, 0.4495], ["Rh", "16j", 0.25, 0.25, 0.0507], ["Rh", "16j", 0.25, 0.25, 0.1515], ["B", "8h", 0, 0.3339, 0], ["B", "16m", 0, 0.1653, 0.3989], ["B", "16m", 0, 0.1659, 0.2983]], "relaxed_in": "r²SCAN", "starting_structure": "a measured one from the Crystallography Open Database"}, "values": {"sites": {"Sr1": {"Vzz_1e21_V_per_m2": 16.8, "asymmetry": 0.06, "isotope": "87Sr", "quadrupole_coupling_size_MHz": 124, "highest_NQR_line_MHz": 20.7}, "Sr2": {"Vzz_1e21_V_per_m2": 17.0, "asymmetry": 0.04, "isotope": "87Sr", "quadrupole_coupling_size_MHz": 125, "highest_NQR_line_MHz": 20.9}, "Sr3": {"Vzz_1e21_V_per_m2": -10.2, "asymmetry": 0.9, "isotope": "87Sr", "quadrupole_coupling_size_MHz": 75.6, "highest_NQR_line_MHz": 11.7}, "Rh1": {"Vzz_1e21_V_per_m2": 8.82, "asymmetry": 0.09}, "Rh2": {"Vzz_1e21_V_per_m2": 4.32, "asymmetry": 0.5}, "Rh3": {"Vzz_1e21_V_per_m2": 1.73, "asymmetry": 0.01}, "Rh4": {"Vzz_1e21_V_per_m2": -1.76, "asymmetry": 0.39}, "Rh5": {"Vzz_1e21_V_per_m2": 2.2, "asymmetry": 0.27}, "B1": {"Vzz_1e21_V_per_m2": 0.14, "asymmetry": 0.23, "Vzz_axis": "along c", "isotope": "11B", "quadrupole_coupling_size_MHz": 0.142, "highest_NQR_line_MHz": 0.072}, "B2": {"Vzz_1e21_V_per_m2": 0.21, "asymmetry": 0.29, "Vzz_axis": "at 45° to its shortest bond (to Rh)", "isotope": "11B", "quadrupole_coupling_size_MHz": 0.206, "highest_NQR_line_MHz": 0.104}, "B3": {"Vzz_1e21_V_per_m2": 0.65, "asymmetry": 0.73, "Vzz_axis": "at 81° to its shortest bond (to Rh)", "isotope": "11B", "quadrupole_coupling_size_MHz": 0.642, "highest_NQR_line_MHz": 0.349}}}, "ground_state": {"method": "r²SCAN", "program": "dft", "energy_above_hull_meV_per_atom": 0, "magnetic_order": "none"}, "notes_on_the_results": {"notes": ["By Löwdin's projections, B1's p orbital along the axis of Vzz holds 0.79 electrons, and the two across it 0.83 each on average; B2's p orbital along the axis of Vzz holds 0.79 electrons, and the two across it 0.85 each on average; B3's p orbital along the axis of Vzz holds 0.76 electrons, and the two across it 0.84 each on average. These counts move charge from anions to cations, so they compare only between sites with like neighbours, and to about 0.03 electron. In our tests an imbalance of under 0.2 electron followed the gradient poorly.", "At Sr1, Sr2, Sr3, Rh1, Rh2, Rh3, Rh4 and Rh5, a coarser mesh of k-points may change the gradient by up to a quarter, or by 0.04 × 10²¹ V/m² where it is small.", "Where the asymmetry is near 1, Vzz's sign and axis say little."]}, "run_times": {"this_property": ["r²SCAN single point with electric field gradients, 2 runs (29 atoms): 15 s (120 k-points) and 22 s (243 k-points) on 16 vCPUs (AMD EPYC).", "r²SCAN single point (29 atoms, 225 k-points): 28 s on 16 vCPUs (AMD EPYC).", "Together these used 17 vCPU-minutes."]}}